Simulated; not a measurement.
{"formula": "C9H16O5Si2", "space_group": "C2/c", "property": "electric field gradients and quadrupole couplings", "method": {"name": "r²SCAN+rVV10", "program": "dft", "known_error": "In our tests on 74 crystals, 83 quadrupole couplings of various elements lay typically 10% from the measured ones, and within 25% four times in five, though small ones can be far off."}, "notes": ["The gradients are for atoms at rest. Vzz is the tensor's principal value of largest size. A coupling is the size of eQVzz/h, for the isotope's tabulated quadrupole moment Q (Stone, IAEA, INDC(NDS)-0833, 2021). A site's number counts its element's sites in the structure's order.", "Our tests had no ²H. Where water or a CH₃, NH₃ or NH₄ group turns, a measured coupling is an average, and can be far smaller.", "The remaining notes are on the crystal's structure and ground state.", "In a crystal of molecules, the gap in r²SCAN+rVV10 was typically 35 to 45% narrower than by G₀W₀ in our tests."], "structure": {"cell": {"a": 9.901, "b": 7.649, "c": 14.864, "beta": 103.91}, "sites": [["H", "8f", 0.0666, 0.0759, 0.4441], ["H", "8f", 0.0463, 0.4474, 0.4355], ["H", "8f", 0.0729, 0.3129, 0.222], ["H", "8f", 0.1059, 0.0908, 0.1221], ["H", "8f", 0.1892, 0.429, 0.9984], ["H", "8f", 0.2064, 0.4382, 0.4036], ["H", "8f", 0.2337, 0.0174, 0.2476], ["H", "8f", 0.267, 0.092, 0.3634], ["Si", "8f", 0.0799, 0.2876, 0.852], ["C", "4e", 0, 0.2374, 0.25], ["C", "8f", 0.0065, 0.0264, 0.1182], ["C", "8f", 0.0495, 0.0688, 0.2983], ["C", "8f", 0.1363, 0.4748, 0.9293], ["C", "8f", 0.1983, 0.0094, 0.3116], ["O", "4e", 0, 0.6399, 0.25], ["O", "8f", 0.0252, 0.1585, 0.6081], ["O", "8f", 0.2153, 0.168, 0.845]], "relaxed_in": "r²SCAN+rVV10", "starting_structure": "a measured one from the Crystallography Open Database"}, "values": {"sites": {"H1": {"Vzz_1e21_V_per_m2": 2.61, "asymmetry": 0.07, "isotope": "2H", "quadrupole_coupling_size_MHz": 0.18, "highest_NQR_line_MHz": 0.138}, "H2": {"Vzz_1e21_V_per_m2": 2.84, "asymmetry": 0.03, "isotope": "2H", "quadrupole_coupling_size_MHz": 0.196, "highest_NQR_line_MHz": 0.149}, "H3": {"Vzz_1e21_V_per_m2": 2.88, "asymmetry": 0.04, "isotope": "2H", "quadrupole_coupling_size_MHz": 0.199, "highest_NQR_line_MHz": 0.152}, "H4": {"Vzz_1e21_V_per_m2": 2.68, "asymmetry": 0.07, "isotope": "2H", "quadrupole_coupling_size_MHz": 0.186, "highest_NQR_line_MHz": 0.142}, "H5": {"Vzz_1e21_V_per_m2": 2.78, "asymmetry": 0.02, "isotope": "2H", "quadrupole_coupling_size_MHz": 0.192, "highest_NQR_line_MHz": 0.145}, "H6": {"Vzz_1e21_V_per_m2": 2.82, "asymmetry": 0.02, "isotope": "2H", "quadrupole_coupling_size_MHz": 0.195, "highest_NQR_line_MHz": 0.147}, "H7": {"Vzz_1e21_V_per_m2": 2.74, "asymmetry": 0.06, "isotope": "2H", "quadrupole_coupling_size_MHz": 0.19, "highest_NQR_line_MHz": 0.145}, "H8": {"Vzz_1e21_V_per_m2": 2.61, "asymmetry": 0.06, "isotope": "2H", "quadrupole_coupling_size_MHz": 0.18, "highest_NQR_line_MHz": 0.138}, "Si": {"Vzz_1e21_V_per_m2": -4.29, "asymmetry": 0.42}, "C1": {"Vzz_1e21_V_per_m2": 1.65, "asymmetry": 0.4}, "C2": {"Vzz_1e21_V_per_m2": 4.17, "asymmetry": 0.3}, "C3": {"Vzz_1e21_V_per_m2": 1.84, "asymmetry": 0.52}, "C4": {"Vzz_1e21_V_per_m2": -0.93, "asymmetry": 0.29}, "C5": {"Vzz_1e21_V_per_m2": 4.27, "asymmetry": 0.24}, "O1": {"Vzz_1e21_V_per_m2": 8.11, "asymmetry": 0.16, "Vzz_axis": "at 20° to its shortest bond (to Si)", "isotope": "17O", "quadrupole_coupling_size_MHz": 5.02, "highest_NQR_line_MHz": 1.5}, "O2": {"Vzz_1e21_V_per_m2": 15.7, "asymmetry": 0.45, "Vzz_axis": "along b (towards a neighbouring C)", "isotope": "17O", "quadrupole_coupling_size_MHz": 9.72, "highest_NQR_line_MHz": 2.81}, "O3": {"Vzz_1e21_V_per_m2": 15.8, "asymmetry": 0.38, "Vzz_axis": "towards a neighbouring C", "isotope": "17O", "quadrupole_coupling_size_MHz": 9.79, "highest_NQR_line_MHz": 2.86}}}, "ground_state": {"method": "r²SCAN+rVV10", "program": "dft", "energy_above_hull_meV_per_atom": 229, "magnetic_order": "none"}, "notes_on_the_results": {"notes": ["By Löwdin's projections, O1's p orbital along the axis of Vzz holds 1.59 electrons, and the two across it 1.81 each on average; O2's p orbital along the axis of Vzz holds 1.37 electrons, and the two across it 1.81 each on average; O3's p orbital along the axis of Vzz holds 1.37 electrons, and the two across it 1.81 each on average. These counts move charge from anions to cations, so they compare only between sites with like neighbours, and to about 0.03 electron. In our tests such counts followed large changes of a gradient, but not always those of about 10%.", "The remaining notes are on the crystal's structure and ground state.", "Its volume ends 9% smaller than in the measured structure from which it began. The calculation leaves out thermal and zero-point expansion."]}, "run_times": {"this_property": ["r²SCAN+rVV10 single point with electric field gradients (64 atoms, 75 k-points): 21 s on 16 vCPUs (AMD EPYC).", "r²SCAN+rVV10 single point (64 atoms, 75 k-points): 23 s on 16 vCPUs (AMD EPYC).", "Together these used 12 vCPU-minutes."]}}